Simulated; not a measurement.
{"material": "amorphous SiO₂/largely crystalline HfO₂ with an oxide layer of Ge, at 3.6×10¹⁴ cations/cm²", "family": "thinner and thicker dipole layers between amorphous silica and largely crystalline hafnia", "design": {"dopant": "Ge", "codopant": null, "share": 50, "cations": 4}, "added_cations_1e14_per_cm2": {"Ge": 3.63}, "method": "Learned potentials made this structure. NEP89 quenched the two films, and PET-MAD relaxed them, and then, with every mass set to 25 u, melted the middle of the stack at 5000 K, held it at 3200 K for 4.5 ps, cooled it to 1400 K in 9 ps and then to 100 K, and relaxed it. r²SCAN at 500 eV (PAW, Γ point, dipole correction) then relaxed it for up to 12 steps, towards 0.12 eV/Å. Atoms tagged 0 stayed where the potentials put them, and those tagged 2 moved as one body. The undoped stacks' and crystalline oxides' values were calculated beforehand in the DFT code, with the same PAW files. A threshold shift is the vacuum step of a blank, which is the same stack with a layer of HfO₂, less this stack's. The blank's layer has as many cations as this one. What HSE06 adds to the blank is taken from a blank with eight. No cell was tested for whether bonds still join the silica to the hafnia.", "check_against_measurements": "At this dose the method failed its check. With La, Al and Y, mean shifts from the blank were 0.165 V off, where predicting no shift gives 0.166, though the three came out in the measured order. From the stack with no layer, which wasn't the check's zero, they were 0.05 V off. The measured values were interpolated or scaled from other doses, and the other elements and quantities are unchecked at this one. No measured shift was compared for Ge.", "limits": "There is no silicon channel, gate metal or fixed charge, and the layer was put at the interface by hand. The potentials have no explicit long-range electrostatics. PET-MAD's energies favour large dipoles more than r²SCAN's do, so it probably exaggerates differences between layers. The slab's free faces can set its gap. The melt's height is fixed by an assumed volume for each oxide, which the added thickness mostly repeats.", "note": "This is one small glass. Its step scatters from glass to glass by 0.6 to 1.2 V, depending on the layer, so only the mean of many is a prediction. A state's shares are as the DFT code divides it among the atoms, and another division would give other shares.", "zero_of_the_shifts": "The blank only adds HfO₂ to HfO₂, which should shift nothing, yet its vacuum step lies 0.21 ± 0.05 V from that of the stack with no layer, for an unknown cause. So the zero of these shifts is unsure by about that much, and those from the blank were mostly more negative than the measured ones.", "threshold_shift_of_all_cells_V": {"mean": 0.013, "standard_error": 0.075, "cells": 125, "mean_from_the_stack_with_no_layer": 0.232}, "r2SCAN": {"vacuum_step_hafnia_less_silica_eV": -1.819, "slab_gap_eV": 4.048, "highest_filled_state_shares": {"O": 0.95, "Si": 0.0, "Hf": 0.04, "Ge": 0.0}, "lowest_empty_state_shares": {"O": 0.43, "Si": 0.0, "Hf": 0.56, "Ge": 0.01}, "threshold_shift_V": 0.001, "largest_force_left_eV_per_angstrom": 0.07, "dopants": {"Ge": {"effective_coordination_number": 4.12, "oxygen_bond_angstrom": 1.762, "share_of_its_oxygens_on_Si": 0.29, "share_of_its_oxygens_on_Hf": 0.76}}, "Si_O_Si_bridges": 45, "oxygens_on_one_Si": 6, "O_O_bonds": 0}, "structure_from_the_learned_potentials": {"cell_angstrom": [10.5, 10.5, 28.0], "elements": "O O O Si O O Si Si O O O O O O Si O O Si Si O O O Si O O Si Si Si Si O O O Si Si O O O O O O O O O Si O Si O O O O O O Si Si Si O Si O Si O Si O O Si O Si Si O O O O O O O Hf Hf O O O Hf O O O Hf O Hf Hf O O O O Hf O Hf O O Hf O Hf O Hf O O Hf O Hf O O O O O O Hf O O O O Hf Hf Hf O O O O O Hf O Hf O O O Hf Hf Hf O O Hf O Hf O O O O O Ge O O Ge O O Ge Ge O O O O", "tags": "010101000100110001111001111100000010100001110011001100111000000011110011212111122111122221111111211112222122122221112211222111121211211221221121111111111111", "positions_angstrom": [[1.491, 1.993, 8.808], [2.337, 4.229, 10.246], [9.067, 2.102, 5.302], [5.976, 9.536, 10.935], [9.126, 8.83, 7.459], [2.941, 3.76, 12.876], [10.117, 4.784, 8.183], [3.852, 3.66, 6.471], [1.049, 8.034, 7.526], [5.369, 8.314, 10.079], [8.272, 7.332, 5.459], [5.706, 0.946, 8.029], [7.616, 2.18, 9.619], [0.254, 10.159, 8.939], [5.2, 6.271, 7.085], [8.322, 10.027, 5.264], [3.523, 3.583, 8.031], [0.787, 0.889, 9.8], [2.232, 4.708, 11.792], [0.646, 4.764, 12.098], [9.138, 8.966, 11.902], [2.605, 4.09, 5.558], [10.39, 8.672, 8.462], [1.929, 0.294, 10.805], [9.113, 6.31, 11.649], [8.566, 2.177, 10.931], [8.09, 8.971, 13.137], [9.747, 4.851, 11.324], [1.323, 4.971, 5.933], [8.034, 4.657, 5.655], [4.728, 7.453, 6.079], [4.507, 6.543, 8.533], [7.152, 0.854, 8.78], [3.943, 8.838, 6.375], [2.826, 8.001, 10.263], [4.949, 4.838, 6.381], [10.072, 4.745, 9.75], [9.481, 3.463, 7.479], [6.614, 1.457, 5.583], [8.233, 0.871, 7.561], [0.058, 4.29, 5.193], [7.063, 10.168, 9.88], [3.06, 1.115, 12.949], [4.053, 7.947, 9.209], [1.112, 4.947, 7.561], [1.286, 8.006, 5.914], [10.045, 1.571, 10.608], [3.68, 2.096, 10.332], [4.82, 10.1, 5.948], [6.773, 6.34, 7.346], [8.722, 3.645, 11.611], [10.051, 7.75, 9.713], [9.26, 3.594, 5.862], [5.319, 1.043, 6.438], [2.753, 2.975, 9.309], [3.028, 8.654, 12.947], [3.363, 0.866, 11.358], [9.29, 6.03, 7.544], [9.034, 8.709, 5.835], [0.013, 8.662, 5.185], [8.076, 6.075, 6.462], [2.578, 8.879, 5.525], [1.52, 6.485, 5.436], [8.101, 0.973, 5.938], [6.654, 9.041, 12.357], [2.463, 7.639, 11.801], [9.909, 7.689, 11.304], [2.964, 6.126, 12.008], [3.565, 8.89, 7.954], [4.25, 2.17, 6.042], [4.708, 10.477, 11.284], [7.715, 1.28, 11.975], [6.909, 5.37, 22.108], [9.783, 6.142, 17.081], [4.197, 5.607, 22.208], [2.837, 9.675, 17.91], [0.66, 9.915, 14.236], [5.41, 2.38, 16.5], [10.365, 3.692, 17.445], [4.314, 1.705, 22.248], [8.221, 0.256, 22.25], [10.43, 8.654, 16.531], [7.382, 4.015, 18.949], [9.789, 8.815, 18.536], [8.08, 2.44, 17.007], [6.979, 7.298, 21.422], [1.415, 3.563, 20.639], [5.276, 7.32, 22.641], [10.495, 3.488, 22.227], [6.343, 0.04, 18.805], [2.538, 6.152, 19.357], [9.794, 3.266, 15.388], [1.031, 10.133, 18.698], [9.785, 10.293, 15.617], [8.384, 1.391, 19.878], [5.705, 1.106, 13.994], [9.572, 9.078, 22.043], [4.1, 8.08, 17.868], [0.976, 5.335, 18.059], [0.583, 2.559, 14.006], [9.54, 1.803, 18.189], [8.038, 8.056, 22.815], [8.324, 6.18, 20.277], [9.187, 5.107, 21.802], [5.704, 1.954, 20.815], [3.421, 3.085, 17.26], [2.728, 2.114, 21.166], [4.907, 5.394, 20.393], [3.521, 0.981, 17.621], [2.343, 5.02, 21.645], [2.992, 10.497, 22.407], [8.496, 9.011, 20.333], [6.399, 3.876, 20.66], [2.803, 5.139, 16.982], [3.297, 9.643, 19.971], [2.116, 3.491, 18.758], [10.27, 6.767, 22.288], [4.187, 8.934, 21.877], [6.144, 8.828, 17.984], [4.668, 0.671, 15.614], [4.644, 3.655, 22.722], [5.505, 0.015, 22.368], [8.032, 3.294, 21.706], [7.171, 4.962, 16.57], [0.47, 7.258, 18.958], [7.976, 5.961, 18.13], [3.014, 9.724, 15.696], [9.398, 1.799, 21.585], [0.037, 1.457, 16.317], [0.219, 0.35, 22.195], [9.009, 10.462, 17.591], [4.208, 6.022, 18.379], [6.841, 0.114, 20.742], [10.078, 6.922, 15.221], [4.97, 4.07, 18.136], [2.89, 7.348, 22.103], [1.701, 0.218, 20.674], [1.487, 7.298, 14.838], [1.307, 6.825, 20.896], [5.812, 8.769, 20.474], [0.334, 1.854, 20.017], [0.098, 5.024, 20.08], [0.849, 8.794, 21.011], [8.053, 8.014, 17.799], [2.276, 2.446, 13.806], [8.197, 2.653, 14.4], [10.03, 5.065, 14.689], [6.632, 3.441, 17.268], [6.126, 6.708, 18.5], [3.08, 2.348, 15.367], [7.351, 1.386, 13.657], [2.064, 8.897, 14.425], [5.776, 9.721, 16.256], [0.86, 7.67, 11.976], [8.575, 7.88, 14.231], [8.22, 10.335, 14.135]]}, "structure_after_r2SCAN": {"cell_angstrom": [10.5, 10.5, 28.0], "elements": "O O O Si O O Si Si O O O O O O Si O O Si Si O O O Si O O Si Si Si Si O O O Si Si O O O O O O O O O Si O Si O O O O O O Si Si Si O Si O Si O Si O O Si O Si Si O O O O O O O Hf Hf O O O Hf O O O Hf O Hf Hf O O O O Hf O Hf O O Hf O Hf O Hf O O Hf O Hf O O O O O O Hf O O O O Hf Hf Hf O O O O O Hf O Hf O O O Hf Hf Hf O O Hf O Hf O O O O O Ge O O Ge O O Ge Ge O O O O", "tags": "010101000100110001111001111100000010100001110011001100111000000011110011212111122111122221111111211112222122122221112211222111121211211221221121111111111111", "positions_angstrom": [[1.491, 1.993, 8.808], [2.323, 4.204, 10.247], [9.067, 2.102, 5.302], [5.976, 9.519, 10.911], [9.126, 8.83, 7.459], [2.912, 3.722, 12.879], [10.117, 4.784, 8.183], [3.852, 3.66, 6.471], [1.049, 8.034, 7.526], [5.364, 8.295, 10.07], [8.272, 7.332, 5.459], [5.706, 0.946, 8.029], [7.608, 2.176, 9.62], [0.251, 10.157, 8.935], [5.2, 6.271, 7.085], [8.322, 10.027, 5.264], [3.523, 3.583, 8.031], [0.786, 0.886, 9.79], [2.216, 4.675, 11.79], [0.632, 4.735, 12.098], [9.135, 8.95, 11.896], [2.605, 4.09, 5.558], [10.39, 8.672, 8.462], [1.933, 0.288, 10.783], [9.102, 6.297, 11.642], [8.569, 2.168, 10.923], [8.073, 8.937, 13.115], [9.738, 4.838, 11.319], [1.323, 4.971, 5.933], [8.034, 4.657, 5.655], [4.728, 7.453, 6.079], [4.507, 6.543, 8.533], [7.152, 0.854, 8.78], [3.943, 8.838, 6.375], [2.817, 7.985, 10.247], [4.949, 4.838, 6.381], [10.078, 4.745, 9.749], [9.481, 3.463, 7.479], [6.614, 1.457, 5.583], [8.233, 0.871, 7.561], [0.058, 4.29, 5.193], [7.066, 10.152, 9.862], [3.057, 1.076, 12.923], [4.047, 7.941, 9.2], [1.112, 4.947, 7.561], [1.286, 8.006, 5.914], [10.05, 1.571, 10.598], [3.689, 2.086, 10.316], [4.82, 10.1, 5.948], [6.773, 6.34, 7.346], [8.71, 3.635, 11.597], [10.033, 7.743, 9.7], [9.26, 3.594, 5.862], [5.319, 1.043, 6.438], [2.754, 2.966, 9.302], [3.015, 8.594, 12.939], [3.369, 0.85, 11.33], [9.29, 6.03, 7.544], [9.034, 8.709, 5.835], [0.013, 8.662, 5.185], [8.076, 6.075, 6.462], [2.578, 8.879, 5.525], [1.52, 6.485, 5.436], [8.101, 0.973, 5.938], [6.646, 9.013, 12.331], [2.454, 7.6, 11.776], [9.896, 7.673, 11.288], [2.958, 6.09, 11.987], [3.565, 8.89, 7.954], [4.25, 2.17, 6.042], [4.71, 10.46, 11.256], [7.736, 1.245, 11.956], [6.884, 5.24, 22.063], [9.772, 6.028, 17.037], [4.172, 5.477, 22.163], [2.829, 9.568, 17.872], [0.634, 9.818, 14.217], [5.396, 2.26, 16.455], [10.349, 3.582, 17.404], [4.288, 1.574, 22.202], [8.196, 0.125, 22.205], [10.397, 8.544, 16.494], [7.356, 3.889, 18.908], [9.77, 8.698, 18.488], [8.059, 2.33, 16.966], [6.953, 7.167, 21.376], [1.39, 3.433, 20.594], [5.25, 7.19, 22.596], [10.47, 3.357, 22.182], [6.308, -0.098, 18.751], [2.526, 6.057, 19.312], [9.753, 3.197, 15.36], [1.018, 10.015, 18.641], [9.75, 10.193, 15.586], [8.354, 1.276, 19.837], [5.681, 1.032, 13.941], [9.546, 8.947, 21.998], [4.087, 7.965, 17.8], [0.963, 5.229, 18.018], [0.556, 2.5, 13.978], [9.521, 1.697, 18.148], [8.012, 7.925, 22.769], [8.299, 6.05, 20.232], [9.162, 4.976, 21.757], [5.679, 1.823, 20.769], [3.41, 2.973, 17.22], [2.702, 1.983, 21.121], [4.882, 5.264, 20.348], [3.504, 0.872, 17.577], [2.318, 4.889, 21.6], [2.967, 10.366, 22.362], [8.471, 8.88, 20.288], [6.374, 3.745, 20.615], [2.774, 5.023, 16.942], [3.279, 9.517, 19.927], [2.113, 3.38, 18.722], [10.245, 6.636, 22.242], [4.161, 8.804, 21.832], [6.128, 8.709, 17.909], [4.644, 0.567, 15.552], [4.619, 3.524, 22.677], [5.48, -0.116, 22.323], [8.007, 3.164, 21.661], [7.177, 4.849, 16.522], [0.434, 7.132, 18.923], [7.956, 5.844, 18.093], [2.985, 9.613, 15.668], [9.373, 1.669, 21.539], [-0.014, 1.361, 16.261], [0.194, 0.219, 22.15], [8.998, 10.354, 17.559], [4.19, 5.916, 18.329], [6.816, -0.016, 20.697], [10.037, 6.832, 15.186], [4.959, 3.976, 18.066], [2.865, 7.217, 22.058], [1.675, 0.087, 20.629], [1.451, 7.192, 14.806], [1.282, 6.694, 20.851], [5.786, 8.638, 20.429], [0.312, 1.726, 19.969], [0.078, 4.895, 20.033], [0.824, 8.663, 20.965], [8.035, 7.894, 17.742], [2.249, 2.388, 13.782], [8.146, 2.615, 14.375], [9.972, 4.99, 14.633], [6.613, 3.332, 17.216], [6.113, 6.588, 18.468], [3.052, 2.251, 15.336], [7.325, 1.343, 13.625], [2.033, 8.796, 14.403], [5.752, 9.618, 16.187], [0.852, 7.64, 11.946], [8.551, 7.844, 14.208], [8.196, 10.298, 14.105]]}, "run_times": ["melt and quench of 2 cells with the learned potential PET-MAD, 64 runs (156 atoms): 2,518 to 5,607 s each on 4 vCPUs (AMD EPYC, Intel Xeon).", "r²SCAN relaxation, 128 runs (156 atoms): 89 to 1,239 s each on 16 vCPUs (AMD EPYC, Intel Xeon).", "HSE06 single point, 3 runs (156 atoms): 444 to 1,556 s each on 16 vCPUs (AMD EPYC, Intel Xeon)."]}